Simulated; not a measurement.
{"formula": "Rb3LiTl2F9", "space_group": "P-3m1", "property": "optical response and colour of a metal", "method": {"name": "r²SCAN", "program": "dft", "known_error": "In our tests on 21 metals, its reflectance near 633 nm missed the measured one by 4 percentage points in the median, but by 19 to 28 in copper, TiN and AuAl₂, and in an earlier test by 38 in VN."}, "notes": ["The spectrum is that of independent particles, without local fields or spin–orbit coupling. The free electrons' damping isn't calculated, but taken as 0.1 eV. The transitions between bands are smeared by 0.1 eV, and their lifetimes, which would smooth peaks and dips, are left out.", "A reflectance is a flat surface's at normal incidence, and the colour is that of its mirror reflection in daylight. They and ε are means over polarisations. The film is free-standing and has that mean ε, and the sunlight is AM1.5G. The sphere is far smaller than the wavelength, and a value for a range is a mean over photon energy. The dip is the lowest clear local minimum from 390 to 750 nm, and its place is only rough.", "The lowest plasmon is taken as the first energy at which ε₁ rises through zero with an ε₂ under 2, or under 5 if that zero is sharp. The strongest peak of energy loss can lie far higher."], "caution": "The crystal's structure or ground state is in some doubt; see the notes after the results.", "values": {"unscreened_plasma_energy_of_free_electrons_eV": 1.83, "least_unscreened_plasma_energy_over_polarisations_eV": 0.6, "polarisation_of_plasmon_and_onset": "across c", "lowest_plasmon_eV": 1.44, "interband_onset_eV": 4.72, "width_of_clear_window_above_plasmon_eV": 3.28, "reflectance_percent": {"450 nm": 3, "550 nm": 5, "633 nm": 9, "650 nm": 9}, "permittivity_at_633_nm": {"ε1": 0.73, "ε2": 1.1}, "dip_in_reflectance": {"wavelength_nm": 480, "reflectance_percent": 2}, "interband_ε2": {"0.5 eV": 0.0, "0.75 eV": 0.0, "1 eV": 0.68, "1.25 eV": 2.0, "1.5 eV": 1.7, "2 eV": 0.86, "3 eV": 0.0, "5 eV": 2.2}, "colour_CIELAB": {"L*": 27, "a*": 12, "b*": 17, "C*": 21}, "sunlight_absorbed_by_an_opaque_piece_percent": 79, "daylight_through_a_10_nm_film_percent": 95, "width_of_hyperbolic_range_eV": 0.78, "absorption_of_a_small_sphere_in_water_um2_per_um3": {"400 to 700 nm": 4.1, "700 to 1350 nm": 10}, "mean_interband_ε2_from_800_to_2500_nm": 0.95}, "structure": {"cell": {"a": 6.159, "c": 7.661}, "sites": [["Rb", "1a", 0, 0, 0], ["Rb", "2d", "1/3", "2/3", 0.3461], ["Li", "1b", 0, 0, 0.5], ["Tl", "2d", "1/3", "2/3", 0.8139], ["F", "3e", 0.5, 0, 0], ["F", "6i", 0.159, 0.841, 0.6581]], "relaxed_in": "r²SCAN", "starting_structure": "a calculated one from the Alexandria database"}, "ground_state": {"method": "r²SCAN", "program": "dft", "energy_above_hull_meV_per_atom": 68, "magnetic_order": "none"}, "notes_on_the_results": {"notes": ["The free electrons' plasma energy is 1.83 eV (2.2 across c and 0.6 along c). The plasmon is given for light polarised across c, where the crystal conducts best. With the transitions between bands, the lowest plasmon lies at 1.44 eV, where that polarisation's ε₁ rises through zero and ε₂, with the free electrons' part, is 0.40. By axis, the lowest plasmons are: 1.44 eV across c and 0.26 eV along c.", "Up to 8 eV, the mean ε₂ of the transitions between bands has local peaks of 2.0 at 1.3 eV, 2.2 at 5.0 eV and 1.6 at 6.2 eV. For light polarised across c, the ε₂ of the transitions between bands first reaches 1 at 4.72 eV. It stays under 1 from the plasmon up to 4.72 eV, which is a clear window of 3.28 eV.", "At 633 nm, by axis, ε is 1.3 + 0.08i across c and −0.30 + 3.0i along c. Depending on the polarisation, it reflects 0% across c and 27% along c, a contrast of 26 points by the unrounded values.", "Between 0.5 and 5 eV, a small sphere of it in water absorbs with its most prominent peak at 0.86 eV, where its cross-section for each volume is 79 μm² per μm³ and ε is −3.5 + 0.77i for the polarisation that absorbs most. The sphere's plasmon needs ε₁ near −3.5 and a small ε₂.", "From 0.31 eV to 1.09 eV the crystal is hyperbolic: ε₁ is negative for one polarisation and positive for another, and in both larger in size than ε₂. The loss matters least at 0.73 eV, where ε is −6.1 + 1.2i across c and 4.9 + 0.09i along c. Its lower end is set by the positive ε₁, and just beyond it ε is 1.2 + 1.2i along c. Its upper end is set by the negative ε₁, and just beyond it ε is −1.0 + 1.1i across c.", "The remaining notes are on the crystal's structure and ground state.", "The ground state's Fermi level lies about 1.1 eV above a gap of about 2.5 eV, with 1 electron between them for every 15 atoms.", "In our runs, under 1% of the halogen-rich crystals that began from a measured structure were metals without moments. So the real crystal may distort, split its valences or take moments, and have a gap, though HSE06 seldom opened one in such a metal's own structure."]}, "run_times": {"this_property": ["r²SCAN single point with independent-particle optics (15 atoms, 288 k-points, 135 bands, k·p interpolation between the k-points): 2.1 min on 4 vCPUs (Intel Xeon)."]}}